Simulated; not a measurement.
{"formula": "Pd2ZrAl", "space_group": "Fm-3m", "property": "relaxed structure and ground state", "method": {"name": "r²SCAN+D3", "program": "dft", "in_general": "The crystal is relaxed with density functional theory in a plane-wave PAW code, using r²SCAN+D3, with spin. That is r²SCAN, a meta-GGA functional, with the D3(BJ) correction for dispersion forces. DFT starts from a learned potential's guess (PET-MAD or PET-OMat) where that lies near the starting structure, and from the starting structure too where the guess goes far. A few collinear magnetic orders are tried wherever a moment survives, and the relaxation keeps the starting symmetry unless such an order lowers it. All this is at 0 K, for perfectly ordered crystals, without zero-point energy, spin–orbit coupling or a Hubbard U. D3 adds an attraction between pairs of atoms, whose strength goes by their elements and their numbers of neighbours. It is used with Becke–Johnson damping and without its three-body term. D4 has one, but its pair terms differ too, since they depend on charges and have other fitted numbers. In the binding between layers, chains or molecules, that difference outweighed the triples in about half of 38 crystals that we compared. For some elements the pairs' strength can change abruptly with the number of neighbours, which put steps of up to 75 meV per atom in the energies of their measured crystals as we scaled the cells. Such steps turned up with Cr, Mn, Fe, Co, Ni, Ge, Mo, Tc, Ru, Pd, In, Sn, W, Re, Tl and Pb, though seldom with some of them."}, "notes": ["The dispersion term of r²SCAN+D3 can change abruptly with an atom's number of neighbours. As we scaled measured crystals' cells, this put steps of up to 2 meV per atom in the energies of some with Pd. We didn't check this crystal or its elements' references for such a step. One could make its cell and energy wrong."], "values": {"volume_Å3_per_atom": 16.3, "density_g_per_cm3": 8.43, "formation_energy_eV_per_atom": -0.832, "band_gap_eV": 0.0, "magnetic_order": "none"}, "structure": {"cell": {"a": 6.389}, "sites": [["Pd", "8c", 0.25, 0.25, 0.25], ["Zr", "4a", 0, 0, 0], ["Al", "4b", 0.5, 0.5, 0.5]], "relaxed_in": "r²SCAN+D3", "starting_structure": "a calculated one from the Materials Project", "before_relaxation": {"space_group": "Fm-3m", "cell": {"a": 6.425}, "sites": [["Pd", "8c", 0.25, 0.25, 0.25], ["Zr", "4a", 0, 0, 0], ["Al", "4b", 0.5, 0.5, 0.5]]}}, "notes_on_the_results": {"notes": ["Relaxed Pd₂ZrAl: space group Fm-3m, 4 atoms in the primitive cell, 16.30 Å³ per atom, 8.43 g/cm³", "Neighbours: Pd has 4 Zr at 2.77 Å, 4 Al at 2.77 Å and 6 Pd at 3.19 Å. Zr has 8 Pd at 2.77 Å and 6 Al at 3.19 Å. Al has 8 Pd at 2.77 Å and 6 Zr at 3.19 Å.", "Formation energy: −0.832 eV per atom, from fcc Pd (space group Fm-3m, ferromagnetic in r²SCAN+D3, unlike the real metal; the moments lower it by about 10 meV per atom), ω-Zr (space group P6/mmm; r²SCAN+D3 puts this form 16 meV per atom lower than hcp Zr) and fcc Al (space group Fm-3m).", "Magnetism: no moments. No lower state came from starting with parallel or opposed spins.", "Band gap (r²SCAN+D3): none, so it is a metal. The density of states at the Fermi level, averaged over about 0.1 eV, is 0.64 per eV per atom."]}, "run_times": {"this_calculation": ["r²SCAN+D3 single point, 7 runs: from 3 s (4 atoms, 8×8×8 k-mesh, light settings) to 13 s (4 atoms, 8×8×8 k-mesh, spin-polarised, light settings) on 4 vCPUs, summing to 59 s.", "r²SCAN+D3 relaxation, 2 runs (4 atoms): 3 s (8×8×8 k-mesh, 5 steps) and 31 s (15×15×15 k-mesh, 4 steps) on 4 vCPUs.", "r²SCAN+D3 single point with band energies (4 atoms, 9×9×9 k-mesh, bands at 132 k-points): 4 s on 4 vCPUs (AMD EPYC).", "s-dftd3, D3 dispersion energies at several volumes (4 atoms): 2 s on 4 vCPUs (AMD EPYC).", "Together these used 6.6 vCPU-minutes."]}}